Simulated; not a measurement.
{"film": "amorphous In–Hf–Zn oxide (In:Hf:Zn = 3:1:2)", "defect": "an oxygen vacancy", "series": "Oxygen vacancies in amorphous In–Hf–Zn oxide (In:Hf:Zn = 3:1:2), from site to site", "method": "Plane-wave PAW DFT in our DFT code, at the one k-point (¼, ¼, ¼) and at the film's own fixed lattice. r²SCAN found the structures, with the middle of a smooth cutoff at 330 eV in the searches and then at 540 eV. HSE06, DD-PBE0 and HISS are single points at those structures, at 510 eV. DD-PBE0 has 1/ε∞ = 0.251 of exact exchange, by the film's calculated ε∞, and HISS is a double range-separated hybrid. An even number of electrons was relaxed without spin, and then tested for a lower magnetic state in r²SCAN, but in the hybrids only at saddles with a narrow gap. \"HSE06, relaxed\" is no single point, but has each structure converged again in HSE06. At each charge DFT relaxed starting structures about the site, and for a full shell that stayed there a learned potential proposed more. The lowest form at the site was taken, which needn't be the lowest in the cell. Where hops were searched, it then settled, step by step, into any lower minimum that it reaches with its electrons kept, either over less than 0.2 eV or, if that minimum is no hop away, by a way no higher than its lowest hop. Values are for the settled form unless they say otherwise. A vacancy lies at that O site of the perfect film which is left over when all O are matched to those by the least movement, so it can move while trapped electrons stay on some of the same metals. An ionised one often settles at another site, and its main level then includes that move. Annealing, which wasn't done, would let an ionised one find lower sites and the glass close up further about it, and so raise its levels. Where no other start held two electrons, some moved metals or an O by 1 to 3 Å to make room for them, and how fast such a form arises is unknown. A formation energy has the Fermi level at the conduction edge, counts O from ½O₂ and H from ½H₂ at rest, and has Kumagai and Oba's correction for a charge's images. A level (q/q′) is the Fermi level at which those charges tie. Levels are counted from the same method's conduction edge in the perfect cell, with its atoms at rest, so a negative one is in the gap and a positive one in the band. That edge is at Γ, from a 2×2×2 mesh. Electrons that spread over more than a quarter of the atoms are the band's, and give no value. Atoms' shares and charges, lengths and harmonic wavenumbers are r²SCAN's. A free energy adds the ideal gas and three modes for each atom that comes or goes, and no other change in the film's vibrations or edges. To see whether the glass itself had relaxed, each full shell's form was undone, with any missing O put back in the best of up to 25 holes. A form one hop away wasn't, and may include such a gain. It's the end of one of the lowest few hops, and others may end lower. A metal counts as bonded to O and to H within 2.65 and 2.45 Å for In, 2.75 and 2.45 Å for Hf and 2.5 and 2.25 Å for Zn. A bond to O is broken or made if it passes that by 0.15 Å on both sides. Coordinates are in Å from the O, the vacant site, the H or the middle of two H.", "film's_making": "The film is modelled by 6 cubic and periodic cells of 145 atoms, with no surface and no hydrogen of their own. They're fully oxidised (In at +3, Hf at +4, Zn at +2), so no cation dopes them, and they have no carriers. A learned potential cooled each from a melt, at 30 K/ps from 1,900 to 700 K, at no pressure. Its cations began mixed at random, and cells so small can't show whether they would separate. 1 more of this film's cells was dropped for beginning to crystallise. r²SCAN relaxed the cells to zero pressure, though a cube keeps a shear stress, mostly of 1 to 2 GPa, and aged them: it put a vacancy (neutral, and +2) or a proton at each O, or a hydride beside each metal atom, relaxed, undid that and relaxed again, and kept forms that were over 0.04 eV lower with no O–O or metal–metal bond. A wider search can still find lower ones. A sputtered or ALD film isn't made so, and its structure may differ.", "known_errors": "A random sample of defects was repeated, across some tens of amorphous oxides of In or Sn with various other cations. At the same structures, 34 r²SCAN levels differed in VASP by 0.03 eV, and 70 formation energies by 0.05 (root mean squares; 2 and 4% of the gap). From each method's conduction edge, 136 levels lay on average 0.53 eV higher in r²SCAN than in the RPA with G₀W₀'s edge, and 0.38 higher in HSE06 (20 and 14% of G₀W₀'s gap). DD-PBE0's and HISS's differed from the RPA's by 2 and 4% of it (root mean squares), though their gaps are 19 and 23% wider. None of those was a one-electron level, or that of a hydroxyl's own search. The following tests are of the same methods in amorphous In–Ga–Zn oxides, and not in this film. At 34 sites r²SCAN's search was repeated with twice the effort and another seed. Of their 60 forms, 49 kept their energy within 0.05 eV. Seven came out lower, by up to 0.4 eV (about 30% of r²SCAN's gap), and four higher, by up to 0.75. Forms in five compositions were relaxed again in cells eight times as large, in r²SCAN at the lower cutoff and with no new search. Some bare vacancies then gave their electrons to the band, and fell by 0.4 to 1.5 eV (30% of r²SCAN's gap or more), so the small cell can hold forms that a film wouldn't. They were all three neutral ones whose filled level lay within 0.3 eV of the conduction edge, three of 13 from there to 0.7, and seven of nine at +1 within 0.6, but none of 13 deeper forms. With electrons kept at the defect, 39 levels moved by 0.05 eV (root mean square; 4% of that gap), and 81 formation energies by 0.06, but 20 others, in which more than five atoms move over 0.5 Å, by 0.18 (15%). Where the ionised vacancy barely stays at its site, how far it settles depends on the search. ", "lab_check": "Nothing that this method gives for defects in this film has been checked against measurements. Against six measured amorphous oxides with Sn or Mg, HSE06's gaps were on average 31% too narrow, and HISS's and DD-PBE0's 12 and 15% off (root mean squares). What follows is of the same method in oxides of In, Ga and Zn alone. We found no measured thermodynamic level or formation energy of this defect in an amorphous film, so those and their trends with composition are unchecked. In crystalline ZnO, each method makes the vacancy deep, with no stable +1 charge, as is observed. Its filled level's depth there was 32% (1.0 eV) less than its absorption peak's energy in HSE06, which misses our bar of 0.8 eV, and 9 to 11% less in DD-PBE0 and HISS. With no bar set, 53 neutral vacancies' filled levels in amorphous InGaZnO₄ were compared with the mean optical depths of states in two sorts of transistor, which were put down to vacancies only by comparison with DFT. On average HSE06's were 17 and 31% too shallow, DD-PBE0's 36 and 13% too deep, and HISS's within 15%. HSE06's gap of amorphous InGaZnO₄ is 21% under measured ones, and DD-PBE0's and HISS's are 8 to 9% over.", "cell": {"atoms": "In30 Hf10 Zn20 O85", "side_Å": 12.29, "film's_density_g/cm³": 7.16}, "site": "cell 3, site 78 (In3), an O that was chosen at random, apart from its cell's others, but its defect then led to a lower form of the cell, in which it needn't be a typical one", "that_O_in_the_perfect_film": {"its_metals_(and_how_many_O_each_has)": "In at 1.99 Å (4 O), In at 2.15 Å (6 O), In at 2.22 Å (6 O)", "Bader_charge_e": -1.27, "electron's_potential_energy_over_the_mean_at_O_eV": 0.12, "atoms_within_3.5_Å_xyz": "O 0.00 0.00 0.00; In 1.71 -0.99 0.25; In -2.01 -0.70 -0.28; In -0.04 2.17 -0.50; O -2.19 1.65 -0.38; O 0.13 2.55 1.52; O 0.03 1.54 -2.54; Zn -0.25 1.35 2.79; O -1.33 -2.76 -0.67; Zn -0.50 -0.25 -3.25; O -2.51 -1.38 1.66; O -2.27 -0.32 -2.45; O 3.27 -0.04 -0.85"}, "cell's_gap_eV": {"r²SCAN": 1.61, "HSE06": 2.66, "DD-PBE0": 3.37, "HISS": 3.56, "HSE06, relaxed": 2.72}, "calculated_static_permittivity_in_the_correction": 17.2, "charges": [{"charge": "+2", "starting_structures": "26, of which 5 went to another place or bonding", "film's_change": {"furthest_move": "In by 1.85 Å", "move_over_0.5_Å": "2 In, 2 Zn and 2 O", "bonds_broken": "3 Zn–O", "bonds_made": "3 In–O and 2 Zn–O"}, "atoms_within_3.5_Å_xyz": "In -2.33 -0.74 -0.31; In -0.06 2.47 -0.56; O -2.05 1.52 -0.30; O 0.23 2.49 1.48; O 0.02 1.55 -2.46; O -1.44 -2.69 -0.71; Zn -0.23 1.39 2.81; O -2.44 -1.39 1.66; Zn -0.52 -0.25 -3.24; O -2.29 -0.29 -2.46", "formation_energy_eV": {"r²SCAN": 3.88, "HSE06": 4.0, "DD-PBE0": 4.64, "HISS": 4.78, "HSE06, relaxed": 4.08}, "of_which_the_images'_correction_in_r²SCAN_eV": 0.28, "a_lower_form_one_hop_away": {"hop": "the vacancy moves", "barrier_in_r²SCAN_eV": 0.88, "formation_energy_eV": {"r²SCAN": 2.23, "HSE06": 2.36, "DD-PBE0": 3.01, "HISS": 3.41, "HSE06, relaxed": 2.4}}}, {"charge": "+1", "starting_structures": "7, of which 1 gave electrons to the conduction band", "trapped_electrons": {"of_the_highest_filled_level": "In with 4 O has 21% (and gains 0.28 e), In with 5 O has 9% (and gains 0.20 e)", "closest_of_those_metals": "In–In at 3.27 Å, against 3.77 in the perfect film"}, "has_settled_at_another_O_site": {"its_metals_(and_how_many_O_each_has)": "Zn at 1.79 Å (3 O), In at 2.07 Å (6 O), In at 2.11 Å (6 O)", "Bader_charge_e": -1.24, "electron's_potential_energy_over_the_mean_at_O_eV": 0.41}, "from_the_chosen_site_Å": 2.97, "film's_change": {"furthest_move": "O by 1.98 Å", "move_over_0.5_Å": "4 O", "bonds_broken": "3 In–O", "bonds_made": "4 In–O and 1 Zn–O"}, "trapped_electrons'_Kohn–Sham_level_eV": {"r²SCAN": -0.43, "HSE06": -0.84, "DD-PBE0": -1.49, "HISS": -1.2, "HSE06, relaxed": -0.93}, "formation_energy_eV": {"r²SCAN": 2.96, "HSE06": 2.99, "DD-PBE0": 3.33, "HISS": 3.93, "HSE06, relaxed": 3.02}, "of_which_the_images'_correction_in_r²SCAN_eV": 0.11}, {"charge": "0", "starting_structures": "35", "trapped_electrons": {"of_the_highest_filled_level": "In with 4 O has 18% (and gains 0.51 e), In with 4 O has 15% (and gains 0.54 e)", "closest_of_those_metals": "In–In at 2.87 Å, against 3.77 in the perfect film"}, "film's_change": {"furthest_move": "O by 1.54 Å", "move_over_0.5_Å": "4 O, 1 In and 1 Zn", "bonds_broken": "2 In–O", "bonds_made": "3 In–O and 1 Zn–O"}, "atoms_within_3.5_Å_xyz": "O 0.31 1.12 1.10; In -1.42 -0.79 -0.14; In 1.41 -0.77 0.37; In -0.04 2.34 -0.55; O -2.10 1.73 -0.39; O 0.07 1.49 -2.50; O -2.31 -0.43 -2.17; O 3.10 0.01 -0.86; Zn -0.61 -0.32 -3.18; O -2.48 -1.35 1.62; O -1.24 -3.00 -0.53; Zn 0.16 1.83 2.80", "trapped_electrons'_Kohn–Sham_level_eV": {"r²SCAN": -0.72, "HSE06": -1.28, "DD-PBE0": -1.95, "HISS": -1.74, "HSE06, relaxed": -1.42}, "formation_energy_eV": {"r²SCAN": 2.61, "HSE06": 2.36, "DD-PBE0": 2.38, "HISS": 2.83, "HSE06, relaxed": 2.36}}], "level_(+2/0)_from_the_conduction_edge_eV": {"r²SCAN": -0.63, "HSE06": -0.82, "DD-PBE0": -1.13, "HISS": -0.97, "HSE06, relaxed": -0.86}, "that_level_with_the_lower_forms_one_hop_away_eV": {"r²SCAN": 0.19, "HSE06": 0.0, "DD-PBE0": -0.31, "HISS": -0.29, "HSE06, relaxed": -0.02}, "stable_charge_at_the_conduction_edge,_before_any_hop": {"r²SCAN": "0", "HSE06": "0", "DD-PBE0": "0", "HISS": "0", "HSE06, relaxed": "0"}, "those_methods_agree_on_it": true, "notes": ["Adding this defect and undoing it lowered the cell by 0.21 eV in r²SCAN, so the search began again from the lower cell, in which the chosen O may have moved, and all values are counted from that.", "At charge +1, in r²SCAN, the highest filled level lies over the conduction edge or within 0.6 eV of it, so in a larger cell the band may take its electrons.", "In r²SCAN and HSE06, the other charge is the stable one after that hop."], "note_on_the_runs": "A run of rough relaxations has up to four, with the time of all and the steps of the longest.", "run_times": ["rough r²SCAN relaxations of a search, in our DFT code, 68 runs (144 to 145 atoms): 90 to 1,985 s each on 4 vCPUs (AMD EPYC, Intel Xeon).", "relaxations with a learned potential, and not DFT, 4 runs (144 atoms): 3 to 7 s each on one shared H100.", "r²SCAN relaxation and single point, in our DFT code, 7 runs (144 to 145 atoms): 284 to 764 s each on 8 vCPUs (AMD EPYC, Intel Xeon).", "single points in HSE06, DD-PBE0, HISS, with the search for lower states, in our DFT code, 4 runs (144 to 145 atoms): 45 to 120 s each on one H100.", "HSE06 relaxation and single point, in our DFT code, 4 runs (144 to 145 atoms): 25 to 48 s each on one H100.", "the molecule O₂ in each method, in our DFT code (2 atoms): 559 s on 8 vCPUs (Intel Xeon).", "r²SCAN force constants by finite differences, in our DFT code (145 atoms): 1,532 s on 8 vCPUs (Intel Xeon).", "single points in r²SCAN, HSE06, DD-PBE0, HISS, with the search for lower states, in our DFT code (145 atoms): 117 s on one H100.", "single points in HSE06, with the search for lower states, in our DFT code (145 atoms): 37 s on one H100."]}